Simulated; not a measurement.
{"formula": "ScIr3", "space_group": "Pm-3m", "property": "electric field gradients and quadrupole couplings", "method": {"name": "r²SCAN", "program": "dft", "known_error": "These runs use's own PAW data, which differ from the ground state's."}, "notes": ["The gradients are for atoms at rest. Vzz is the tensor's principal value of largest size. A coupling is the size of eQVzz/h, for the isotope's tabulated quadrupole moment Q (Stone, IAEA, INDC(NDS)-0833, 2021).", "Spin–orbit coupling is left out, which can move the gradients at and beside Ir. In our tests it moved some heavy elements' by next to nothing, and Bi's in Bi₂Se₃ by over half."], "values": {"sites": {"Sc": {"Vzz_1e21_V_per_m2": 0.0}, "Ir": {"Vzz_1e21_V_per_m2": -8.36, "asymmetry": 0.0, "Vzz_axis": "along ⟨100⟩", "isotope": "191Ir", "quadrupole_coupling_size_MHz": 165, "highest_NQR_line_MHz": 82.5}}}, "structure": {"cell": {"a": 3.918}, "sites": [["Sc", "1a", 0, 0, 0], ["Ir", "3c", 0, 0.5, 0.5]], "relaxed_in": "r²SCAN", "starting_structure": "a calculated one from the Materials Project"}, "ground_state": {"method": "r²SCAN", "program": "dft", "energy_above_hull_meV_per_atom": 6, "magnetic_order": "none"}, "notes_on_the_results": {"notes": ["Among the atoms of Ir, Vzz lies along 3 different directions.", "By Löwdin's projections in the DFT code, Ir's d orbitals hold 7.98 electrons, and dxy + dx²−y² − (dxz + dyz)/2 − dz² is +0.15, with z along the axis of Vzz. These counts move charge from anions to cations, so they compare only between sites with like neighbours, and to about 0.03 electron. A positive imbalance makes Vzz more positive, but uneven p orbitals, which aren't counted, often outweigh it.", "The gradient at Ir is less sure than the known error says."]}, "run_times": {"this_property": ["r²SCAN single point with electric field gradients (4 atoms, 16,000 k-points): 18 s on 4 vCPUs (Intel Xeon).", "r²SCAN single point with electric field gradients on a coarser k-mesh as a check (4 atoms, 6,912 k-points): 16 s on 4 vCPUs (Intel Xeon).", "r²SCAN single point (4 atoms, 3,456 k-points): 8 s on 4 vCPUs (AMD EPYC).", "Together these used 2.8 vCPU-minutes."]}}